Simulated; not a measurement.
{"formula": "LiCuO", "space_group": "I4/mmm", "property": "self-trapping of a carrier as a small polaron", "of": {"carrier": "electron"}, "method": {"name": "r²SCAN supercell at one k-point, searched from several distortions in PBEsol, with the carrier's self-interaction avoided by taking its energy from an orbital of the distorted, neutral cell and its forces from a run with a twentieth of it", "program": "VASP 6.6.1, with our DFT code for the permittivities", "known_error": "In 34 cases in oxides and halides, of which only three were free holes, it agreed with measurement on whether a carrier traps itself."}, "notes": ["A starting distortion around a single atom was calculated for Cu, and for no other element.", "The remaining notes are on the crystal's structure and ground state.", "r²SCAN puts Cu's and Ag's filled d levels too high, so such a compound's gap is typically 0.8 to 1.5 eV too narrow, and can close."], "structure": {"cell": {"a": 8.394, "c": 3.824}, "sites": [["Li", "8i", 0.3518, 0, 0], ["Cu", "8h", 0.3412, 0.3412, 0], ["O", "8j", 0.1904, 0.5, 0]], "relaxed_in": "r²SCAN", "starting_structure": "a measured one from the Crystallography Open Database"}, "values": {"trapping_energy_eV": 0.0}, "ground_state": {"method": "r²SCAN", "program": "our DFT code", "energy_above_hull_meV_per_atom": 0, "magnetic_order": "none"}, "notes_on_the_results": {"notes": ["The supercell has 96 atoms, and its images lie 11.4 Å apart. In that cell, at one mean-value k-point, away from Γ, VASP relaxed two starting distortions with PBEsol, in which none bound the electron, and then the likeliest of them with r²SCAN. In r²SCAN, at that k-point, the undistorted cell's lowest empty orbital is 55% on Cu, 39% on O and 6% on Li, counting only what lies within spheres about the atoms, which would miss much of it if it is s-like.", "No self-trapped electron was found. From the likeliest starting structure it spread too far to count as localised in both functionals, even when the forces that it exerts on the atoms were artificially increased. So the trapping energy is given as 0. A large polaron, wider than the cell, isn't ruled out."]}, "run_times": {"this_property": ["Our DFT code, r²SCAN single point (12 atoms, 81 k-points): 9 s on 4 vCPUs (AMD EPYC).", "Our DFT code, r²SCAN DFPT Γ-point phonons, permittivity and Born charges with their ground state (12 atoms, 160 k-points, further k-points of its own for the field's response): 24 s on 16 vCPUs (AMD EPYC)."]}}